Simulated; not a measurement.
{"formula": "Th2RuCl2", "space_group": "R-3m", "property": "band gap", "method": {"name": "HSE06, without phonons or spin–orbit coupling, but for the values that name the coupling", "program": "dft", "known_error": "In our tests HSE06 closed several narrow gaps, of up to 0.3 eV, and an optical one of 0.75 eV. A zero can also be false where the real crystal has a lower symmetry."}, "notes": ["The calculation keeps the crystal's symmetry, so it could miss a gap that needs orbitals or charges to order, or atoms to pair."], "structure": {"cell": {"a": 4.037, "c": 29.358}, "sites": [["Th", "6c", 0, 0, 0.3871], ["Ru", "3a", 0, 0, 0], ["Cl", "6c", 0, 0, 0.2147]], "relaxed_in": "r²SCAN+rVV10", "starting_structure": "a calculated one from the Alexandria database"}, "values": {"band_gap_eV": 0.0, "band_gap_with_spin_orbit_eV": 0.0}, "ground_state": {"method": "r²SCAN+rVV10", "program": "dft", "energy_above_hull_meV_per_atom": 0, "band_gap_eV": 0.0, "band_gap_with_spin_orbit_eV": 0.0, "magnetic_order": "none"}, "notes_on_the_results": {"notes": ["The valence and conduction bands overlap, by at least 0.55 eV.", "When HSE06 is made self-consistent with spin–orbit coupling, any gap is still under 0.05 eV."]}, "run_times": {"this_property": ["HSE06 single point with band energies (5 atoms, 121 k-points, bands at 4 k-points): 20 s on 16 vCPUs (Intel Xeon).", "HSE06 single point (5 atoms, 121 k-points): 15 s on 16 vCPUs (Intel Xeon).", "HSE06+SOC single point with band energies (5 atoms, 121 k-points, bands at 2 k-points): 4.8 min on 16 vCPUs (Intel Xeon).", "Together these used 86 vCPU-minutes."]}}